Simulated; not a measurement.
{"formula": "FeAlO(PO4)", "space_group": "P2_1/c", "property": "infrared spectrum", "method": {"name": "r²SCAN+U (U = 2.5 eV on Fe), from the harmonic vibrations at Γ and the Born charges, with those charges from Berry phases, and with the electronic permittivity in HSE06", "program": "dft", "known_error": "In our tests of r²SCAN on 200 measured infrared and Raman lines of 41 crystals, half of the frequencies were within 1.6% and nine in ten within 7%, soft ones worst, but no intensity was compared with a measurement; none of those tests was on a magnet."}, "notes": ["In our tests HSE06's electronic permittivity was 5% below the measured one in MnO, and 7 to 25% below PBEsol+U's in four oxides.", "By symmetry, the optical modes are 24Ag + 24Bg, seen in Raman spectra alone; and 23Au + 22Bu, seen in infrared spectra alone.", "Only a few kinds of bond are examined in naming a mode's motion, so it may also stretch others.", "The lines are at their harmonic, transverse frequencies. Stability away from Γ wasn't calculated. Intensities are areas, averaged over directions and for a mole of the formula as it's written. A relative one has the largest as 100, and is null where symmetry forbids the line. Brackets give the direction of the field that is absorbed. Only the main shares of the kinetic energy are given.", "The remaining notes are on the crystal's structure and ground state.", "In our tests on oxides, the gap in r²SCAN with a U missed measured ones by 0.5 eV on average, and was about as often too wide as too narrow.", "r²SCAN+U can choose the wrong magnetic order, or give one to a crystal that really has none."], "caution": "The crystal's structure or ground state is in some doubt; see the notes after the results.", "structure": {"cell": {"a": 7.137, "b": 10.545, "c": 5.499, "beta": 98.01}, "sites": [["Fe", "4e", 0.0179, 0.1445, 0.1064], ["Al", "4e", 0.3578, 0.174, 0.5533], ["P", "4e", 0.2218, 0.5975, 0.9317], ["O", "4e", 0.0878, 0.6801, 0.0596], ["O", "4e", 0.1205, 0.5492, 0.683], ["O", "4e", 0.2689, 0.2221, 0.2554], ["O", "4e", 0.2837, 0.0173, 0.5961], ["O", "4e", 0.3954, 0.6757, 0.8899]], "relaxed_in": "r²SCAN+U (U = 2.5 eV on Fe)", "starting_structure": "a calculated one from the Materials Project"}, "values": {"infrared_active_lines": 45, "strongest_line_cm-1": 1099, "its_intensity_km_per_mol": 902, "total_intensity_km_per_mol": 5550, "highest_polar_longitudinal_frequency_cm-1": 1221, "lines": [{"frequency_cm-1": 75, "symmetry": "Ag", "relative_intensity": null, "raman_active": true, "kinetic_energy": "O 41%, Fe 34%"}, {"frequency_cm-1": 95, "symmetry": "Bu (⊥ b)", "relative_intensity": 0, "raman_active": false, "kinetic_energy": "O 53%, Fe 27%, Al 18%"}, {"frequency_cm-1": 108, "symmetry": "Ag", "relative_intensity": null, "raman_active": true, "kinetic_energy": "O 43%, Fe 39%, Al 15%"}, {"frequency_cm-1": 115, "symmetry": "Au (∥ b)", "relative_intensity": 0, "raman_active": false, "kinetic_energy": "Fe 51%, O 39%"}, {"frequency_cm-1": 117, "symmetry": "Ag", "relative_intensity": null, "raman_active": true, "kinetic_energy": "O 79%", "motion": "turns PO₄ groups"}, {"frequency_cm-1": 121, "symmetry": "Bg", "relative_intensity": null, "raman_active": true, "kinetic_energy": "O 75%"}, {"frequency_cm-1": 129, "symmetry": "Bg", "relative_intensity": null, "raman_active": true, "kinetic_energy": "O 63%, Fe 19%"}, {"frequency_cm-1": 130, "symmetry": "Au (∥ b)", "relative_intensity": 0, "raman_active": false, "kinetic_energy": "O 42%, Fe 37%, P 16%"}, {"frequency_cm-1": 131, "symmetry": "Ag", "relative_intensity": null, "raman_active": true, "kinetic_energy": "O 46%, Fe 34%"}, {"frequency_cm-1": 136, "symmetry": "Bg", "relative_intensity": null, "raman_active": true, "kinetic_energy": "Fe 59%, O 33%"}, {"frequency_cm-1": 146, "symmetry": "Bu (⊥ b)", "relative_intensity": 0, "raman_active": false, "kinetic_energy": "O 79%, Fe 21%", "motion": "turns PO₄ groups"}, {"frequency_cm-1": 146, "symmetry": "Au (∥ b)", "relative_intensity": 0, "raman_active": false, "kinetic_energy": "O 69%, P 19%", "motion": "shifts PO₄ groups"}, {"frequency_cm-1": 155, "symmetry": "Bg", "relative_intensity": null, "raman_active": true, "kinetic_energy": "O 45%, Fe 37%, P 16%"}, {"frequency_cm-1": 161, "symmetry": "Ag", "relative_intensity": null, "raman_active": true, "kinetic_energy": "O 75%, Fe 17%", "motion": "turns PO₄ groups"}, {"frequency_cm-1": 171, "symmetry": "Au (∥ b)", "relative_intensity": 6, "raman_active": false, "kinetic_energy": "Fe 53%, O 29%"}, {"frequency_cm-1": 176, "symmetry": "Bu (⊥ b)", "relative_intensity": 3, "raman_active": false, "kinetic_energy": "O 59%, Fe 24%"}, {"frequency_cm-1": 181, "symmetry": "Au (∥ b)", "relative_intensity": 1, "raman_active": false, "kinetic_energy": "O 57%, Fe 40%"}, {"frequency_cm-1": 182, "symmetry": "Ag", "relative_intensity": null, "raman_active": true, "kinetic_energy": "Fe 46%, O 37%, P 16%"}, {"frequency_cm-1": 183, "symmetry": "Bg", "relative_intensity": null, "raman_active": true, "kinetic_energy": "O 53%, Fe 21%, Al 15%"}, {"frequency_cm-1": 193, "symmetry": "Bu (⊥ b)", "relative_intensity": 0, "raman_active": false, "kinetic_energy": "Fe 42%, O 38%"}, {"frequency_cm-1": 206, "symmetry": "Bu (⊥ b)", "relative_intensity": 6, "raman_active": false, "kinetic_energy": "O 48%, Fe 32%"}, {"frequency_cm-1": 207, "symmetry": "Bg", "relative_intensity": null, "raman_active": true, "kinetic_energy": "Fe 67%, O 25%"}, {"frequency_cm-1": 214, "symmetry": "Ag", "relative_intensity": null, "raman_active": true, "kinetic_energy": "O 51%, Fe 21%, Al 17%"}, {"frequency_cm-1": 229, "symmetry": "Bg", "relative_intensity": null, "raman_active": true, "kinetic_energy": "O 68%"}, {"frequency_cm-1": 231, "symmetry": "Ag", "relative_intensity": null, "raman_active": true, "kinetic_energy": "O 66%, Fe 27%"}, {"frequency_cm-1": 240, "symmetry": "Bg", "relative_intensity": null, "raman_active": true, "kinetic_energy": "O 61%, P 16%"}, {"frequency_cm-1": 254, "symmetry": "Au (∥ b)", "relative_intensity": 1, "raman_active": false, "kinetic_energy": "O 76%"}, {"frequency_cm-1": 259, "symmetry": "Au (∥ b)", "relative_intensity": 4, "raman_active": false, "kinetic_energy": "O 54%, Fe 36%"}, {"frequency_cm-1": 265, "symmetry": "Bu (⊥ b)", "relative_intensity": 13, "raman_active": false, "kinetic_energy": "Fe 48%, O 37%"}, {"frequency_cm-1": 272, "symmetry": "Ag", "relative_intensity": null, "raman_active": true, "kinetic_energy": "O 52%, Fe 26%"}, {"frequency_cm-1": 275, "symmetry": "Bu (⊥ b)", "relative_intensity": 7, "raman_active": false, "kinetic_energy": "O 75%"}, {"frequency_cm-1": 287, "symmetry": "Bg", "relative_intensity": null, "raman_active": true, "kinetic_energy": "O 44%, Fe 42%"}, {"frequency_cm-1": 294, "symmetry": "Au (∥ b)", "relative_intensity": 3, "raman_active": false, "kinetic_energy": "O 61%, Fe 28%"}, {"frequency_cm-1": 297, "symmetry": "Bu (⊥ b)", "relative_intensity": 6, "raman_active": false, "kinetic_energy": "O 70%"}, {"frequency_cm-1": 305, "symmetry": "Ag", "relative_intensity": null, "raman_active": true, "kinetic_energy": "O 42%, Fe 34%, P 21%", "motion": "shifts PO₄ groups"}, {"frequency_cm-1": 312, "symmetry": "Ag", "relative_intensity": null, "raman_active": true, "kinetic_energy": "O 69%, Al 28%"}, {"frequency_cm-1": 322, "symmetry": "Au (∥ b)", "relative_intensity": 3, "raman_active": false, "kinetic_energy": "O 93%"}, {"frequency_cm-1": 330, "symmetry": "Bu (⊥ b)", "relative_intensity": 4, "raman_active": false, "kinetic_energy": "O 75%"}, {"frequency_cm-1": 340, "symmetry": "Bg", "relative_intensity": null, "raman_active": true, "kinetic_energy": "O 81%"}, {"frequency_cm-1": 370, "symmetry": "Au (∥ b)", "relative_intensity": 3, "raman_active": false, "kinetic_energy": "O 68%, Al 27%"}, {"frequency_cm-1": 380, "symmetry": "Bg", "relative_intensity": null, "raman_active": true, "kinetic_energy": "O 71%, Al 27%"}, {"frequency_cm-1": 382, "symmetry": "Ag", "relative_intensity": null, "raman_active": true, "kinetic_energy": "O 75%, Al 21%", "motion": "bends PO₄ groups"}, {"frequency_cm-1": 384, "symmetry": "Bu (⊥ b)", "relative_intensity": 5, "raman_active": false, "kinetic_energy": "O 73%, Al 23%"}, {"frequency_cm-1": 422, "symmetry": "Ag", "relative_intensity": null, "raman_active": true, "kinetic_energy": "O 85%", "motion": "bends PO₄ groups"}, {"frequency_cm-1": 427, "symmetry": "Bg", "relative_intensity": null, "raman_active": true, "kinetic_energy": "O 66%, Al 23%"}, {"frequency_cm-1": 429, "symmetry": "Au (∥ b)", "relative_intensity": 1, "raman_active": false, "kinetic_energy": "O 79%, Al 15%"}, {"frequency_cm-1": 440, "symmetry": "Bu (⊥ b)", "relative_intensity": 0, "raman_active": false, "kinetic_energy": "O 87%", "motion": "bends PO₄ groups"}, {"frequency_cm-1": 448, "symmetry": "Bg", "relative_intensity": null, "raman_active": true, "kinetic_energy": "O 88%"}, {"frequency_cm-1": 471, "symmetry": "Au (∥ b)", "relative_intensity": 15, "raman_active": false, "kinetic_energy": "O 73%, Al 16%", "motion": "bends PO₄ groups"}, {"frequency_cm-1": 477, "symmetry": "Bu (⊥ b)", "relative_intensity": 6, "raman_active": false, "kinetic_energy": "O 83%", "motion": "bends PO₄ groups"}, {"frequency_cm-1": 482, "symmetry": "Au (∥ b)", "relative_intensity": 6, "raman_active": false, "kinetic_energy": "O 65%, Al 25%"}, {"frequency_cm-1": 487, "symmetry": "Bu (⊥ b)", "relative_intensity": 27, "raman_active": false, "kinetic_energy": "O 57%, Al 23%, P 20%", "motion": "bends PO₄ groups"}, {"frequency_cm-1": 491, "symmetry": "Ag", "relative_intensity": null, "raman_active": true, "kinetic_energy": "O 62%, Al 26%"}, {"frequency_cm-1": 492, "symmetry": "Bg", "relative_intensity": null, "raman_active": true, "kinetic_energy": "O 75%, Al 19%", "motion": "bends PO₄ groups"}, {"frequency_cm-1": 498, "symmetry": "Au (∥ b)", "relative_intensity": 0, "raman_active": false, "kinetic_energy": "O 80%", "motion": "bends PO₄ groups"}, {"frequency_cm-1": 503, "symmetry": "Ag", "relative_intensity": null, "raman_active": true, "kinetic_energy": "O 84%", "motion": "bends PO₄ groups"}, {"frequency_cm-1": 521, "symmetry": "Bg", "relative_intensity": null, "raman_active": true, "kinetic_energy": "O 73%, Al 21%"}, {"frequency_cm-1": 542, "symmetry": "Ag", "relative_intensity": null, "raman_active": true, "kinetic_energy": "O 71%, P 27%"}, {"frequency_cm-1": 550, "symmetry": "Bu (⊥ b)", "relative_intensity": 13, "raman_active": false, "kinetic_energy": "O 62%, P 25%"}, {"frequency_cm-1": 560, "symmetry": "Bg", "relative_intensity": null, "raman_active": true, "kinetic_energy": "O 65%, P 24%", "motion": "bends PO₄ groups"}, {"frequency_cm-1": 570, "symmetry": "Au (∥ b)", "relative_intensity": 11, "raman_active": false, "kinetic_energy": "O 63%, P 23%", "motion": "bends PO₄ groups"}, {"frequency_cm-1": 578, "symmetry": "Ag", "relative_intensity": null, "raman_active": true, "kinetic_energy": "O 74%, P 18%", "motion": "bends PO₄ groups"}, {"frequency_cm-1": 607, "symmetry": "Bg", "relative_intensity": null, "raman_active": true, "kinetic_energy": "O 60%, P 27%", "motion": "bends PO₄ groups"}, {"frequency_cm-1": 616, "symmetry": "Bu (⊥ b)", "relative_intensity": 23, "raman_active": false, "kinetic_energy": "O 77%", "motion": "bends PO₄ groups"}, {"frequency_cm-1": 626, "symmetry": "Au (∥ b)", "relative_intensity": 25, "raman_active": false, "kinetic_energy": "O 46%, Al 35%, P 19%"}, {"frequency_cm-1": 651, "symmetry": "Bg", "relative_intensity": null, "raman_active": true, "kinetic_energy": "Al 55%, O 42%", "motion": "stretches Al–O"}, {"frequency_cm-1": 653, "symmetry": "Au (∥ b)", "relative_intensity": 0, "raman_active": false, "kinetic_energy": "Al 54%, O 42%", "motion": "stretches Al–O"}, {"frequency_cm-1": 660, "symmetry": "Bu (⊥ b)", "relative_intensity": 12, "raman_active": false, "kinetic_energy": "O 54%, Al 31%"}, {"frequency_cm-1": 671, "symmetry": "Ag", "relative_intensity": null, "raman_active": true, "kinetic_energy": "O 48%, Al 42%", "motion": "stretches Al–O"}, {"frequency_cm-1": 683, "symmetry": "Au (∥ b)", "relative_intensity": 3, "raman_active": false, "kinetic_energy": "O 61%, P 28%", "motion": "bends PO₄ groups"}, {"frequency_cm-1": 722, "symmetry": "Bu (⊥ b)", "relative_intensity": 26, "raman_active": false, "kinetic_energy": "O 42%, Al 35%, P 23%", "motion": "stretches Al–O"}, {"frequency_cm-1": 745, "symmetry": "Ag", "relative_intensity": null, "raman_active": true, "kinetic_energy": "O 45%, Al 31%, P 24%", "motion": "bends PO₄ groups"}, {"frequency_cm-1": 746, "symmetry": "Bg", "relative_intensity": null, "raman_active": true, "kinetic_energy": "O 47%, Al 29%, P 24%", "motion": "bends PO₄ groups"}, {"frequency_cm-1": 849, "symmetry": "Ag", "relative_intensity": null, "raman_active": true, "kinetic_energy": "O 72%, Al 28%", "motion": "stretches Al–O"}, {"frequency_cm-1": 849, "symmetry": "Bu (⊥ b)", "relative_intensity": 42, "raman_active": false, "kinetic_energy": "O 72%, Al 28%", "motion": "stretches Al–O"}, {"frequency_cm-1": 876, "symmetry": "Au (∥ b)", "relative_intensity": 28, "raman_active": false, "kinetic_energy": "O 80%, Al 20%", "motion": "stretches Al–O"}, {"frequency_cm-1": 889, "symmetry": "Bg", "relative_intensity": null, "raman_active": true, "kinetic_energy": "O 82%, Al 18%", "motion": "stretches Al–O"}, {"frequency_cm-1": 989, "symmetry": "Au (∥ b)", "relative_intensity": 3, "raman_active": false, "kinetic_energy": "O 71%, P 28%", "motion": "stretches P–O"}, {"frequency_cm-1": 997, "symmetry": "Bu (⊥ b)", "relative_intensity": 70, "raman_active": false, "kinetic_energy": "O 65%, P 33%", "motion": "stretches P–O antisymmetrically"}, {"frequency_cm-1": 1018, "symmetry": "Bg", "relative_intensity": null, "raman_active": true, "kinetic_energy": "O 86%", "motion": "stretches P–O"}, {"frequency_cm-1": 1027, "symmetry": "Ag", "relative_intensity": null, "raman_active": true, "kinetic_energy": "O 85%", "motion": "stretches P–O"}, {"frequency_cm-1": 1033, "symmetry": "Ag", "relative_intensity": null, "raman_active": true, "kinetic_energy": "O 64%, P 36%", "motion": "stretches P–O antisymmetrically"}, {"frequency_cm-1": 1034, "symmetry": "Au (∥ b)", "relative_intensity": 18, "raman_active": false, "kinetic_energy": "O 63%, P 36%", "motion": "stretches P–O antisymmetrically"}, {"frequency_cm-1": 1035, "symmetry": "Bu (⊥ b)", "relative_intensity": 35, "raman_active": false, "kinetic_energy": "O 75%, P 22%", "motion": "stretches P–O"}, {"frequency_cm-1": 1056, "symmetry": "Bg", "relative_intensity": null, "raman_active": true, "kinetic_energy": "O 60%, P 40%", "motion": "stretches P–O antisymmetrically"}, {"frequency_cm-1": 1069, "symmetry": "Au (∥ b)", "relative_intensity": 25, "raman_active": false, "kinetic_energy": "O 79%, P 19%", "motion": "stretches P–O"}, {"frequency_cm-1": 1076, "symmetry": "Bg", "relative_intensity": null, "raman_active": true, "kinetic_energy": "O 65%, P 34%", "motion": "stretches P–O antisymmetrically"}, {"frequency_cm-1": 1079, "symmetry": "Ag", "relative_intensity": null, "raman_active": true, "kinetic_energy": "O 65%, P 35%", "motion": "stretches P–O antisymmetrically"}, {"frequency_cm-1": 1099, "symmetry": "Bu (⊥ b)", "relative_intensity": 100, "raman_active": false, "kinetic_energy": "O 71%, P 27%", "motion": "stretches P–O antisymmetrically"}, {"frequency_cm-1": 1106, "symmetry": "Bg", "relative_intensity": null, "raman_active": true, "kinetic_energy": "O 73%, P 26%", "motion": "stretches P–O antisymmetrically"}, {"frequency_cm-1": 1120, "symmetry": "Au (∥ b)", "relative_intensity": 46, "raman_active": false, "kinetic_energy": "O 69%, P 31%", "motion": "stretches P–O antisymmetrically"}, {"frequency_cm-1": 1137, "symmetry": "Ag", "relative_intensity": null, "raman_active": true, "kinetic_energy": "O 69%, P 31%", "motion": "stretches P–O antisymmetrically"}, {"frequency_cm-1": 1178, "symmetry": "Bu (⊥ b)", "relative_intensity": 12, "raman_active": false, "kinetic_energy": "O 66%, P 33%", "motion": "stretches P–O antisymmetrically"}]}, "ground_state": {"method": "r²SCAN+U", "program": "dft", "energy_above_hull_meV_per_atom": 0, "magnetic_order": "antiferromagnetic", "kind_of_order_is_decided_in_this_method": false}, "notes_on_the_results": {"notes": ["The Born charges, as means over directions and each element's atoms, are 2.26 for Fe, 2.80 for Al, 3.60 for P and −1.73 for O. A line's dipole needn't follow from the mean Born charges, since their principal values run from −3.01 to −0.92 for O.", "The remaining notes are on the crystal's structure and ground state.", "The magnetic order is undecided, since the lowest states are too close to rank with confidence.", "The gap depends on the order: in r²SCAN+U and on the same k-points, another state, with a net moment of 4.0 μB per formula unit, has a gap that is 0.15 eV narrower."]}, "run_times": {"this_property": ["r²SCAN+U finite-difference Γ-point phonons with their ground state (32 atoms, 36 k-points, spin-polarised): 1.8 h on 16 vCPUs (AMD EPYC).", "r²SCAN+U single point with Berry-phase polarisation, 49 runs (32 atoms, 60 k-points, spin-polarised): 2.3 to 5.5 min each on 16 vCPUs, summing to 2.8 h.", "HSE06 single point (32 atoms, 6 k-points, spin-polarised): 3.7 min on 16 vCPUs (AMD EPYC).", "HSE06 DFPT permittivity and Born charges with their ground state (32 atoms, 6 k-points, spin-polarised): 16 min on 32 vCPUs (AMD EPYC).", "Together these used 83 vCPU-hours."]}}